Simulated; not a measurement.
{"formula": "Ba2InNbO6", "space_group": "Fm-3m", "property": "point defect", "of": {"defect": "Mg on In's site"}, "method": {"name": "r²SCAN supercell at one k-point, searched from several starting structures in PBEsol, relaxed in VASP, given its energies by single points in our DFT code, corrected for its size, and set against HSE06's band edges", "program": "VASP 6.6.1 for the supercells' structures, with our DFT code for their energies, our DFT code for the band edges and the permittivity, and pydefect 0.10.1 for the correction", "known_error": "Twenty-four acceptors' levels were 0.26 eV from measured ones on average, and mostly too deep; formation energies were 0.5 eV off for Schottky and Frenkel pairs, nearly all in halides, and a like calculation of neutral oxygen vacancies was 0.8 eV off. All those tests but the oxygen vacancies' had VASP's energies for the supercells, and not our DFT code's. The cells weren't relaxed again in our DFT code, which would usually change the energies only slightly."}, "notes": ["Its structure at a charge of +1 isn't described here, and may differ by bonds that are broken or made. Only the nearest neighbours are listed, so longer bonds may be left out. In such a compound of Nb, HSE06's gap may be too wide as well as too narrow, and the levels' depths err with it. The edges' error also passes into the formation energies of charged states, and of those with a shallow or localised carrier.", "The remaining notes are on the crystal's structure and ground state.", "In a wide-gap oxide of Ti, V, Nb, Ta, Mo or W, the gap in r²SCAN is typically 0 to 15% below the measured edge of absorption, by our tests."], "caution": "Some of these results are doubtful; see the notes after them.", "values": {"host_band_gap_eV": 5.12, "stable_charges": null, "transition_levels": [{"charges": "+2/+1", "above_valence_band_eV": null, "below_conduction_band_eV": null}, {"charges": "+1/-1", "above_valence_band_eV": null, "below_conduction_band_eV": null}], "formation_energy_with_fermi_level_at_valence_band_top_eV": {"+2": -0.46, "+1": null, "-1": 2.04}, "formation_energy_with_fermi_level_in_mid_gap_eV": -0.52, "growth_for_these_energies": {"favours_the_defect": "most", "chemical_potentials_from_elements_at_0_K_eV": {"Mg": -4.85, "In": -3.38}, "in_equilibrium_with": ["O₂ gas at 1000 K and 1 bar", "solid Ba₄InNbO₈ (structure by analogy)", "solid MgO from the Materials Project", "solid Ba₃MgNb₂O₉ from the Materials Project"]}, "unpaired_electrons": {"+2": 1, "+1": 0, "-1": 0}}, "structure": {"cell": {"a": 8.307}, "sites": [["Ba", "8c", 0.25, 0.25, 0.25], ["In", "4a", 0, 0, 0], ["Nb", "4b", 0.5, 0.5, 0.5], ["O", "24e", 0.2603, 0, 0]], "relaxed_in": "r²SCAN", "starting_structure": "a calculated one from the Materials Project"}, "ground_state": {"method": "r²SCAN", "program": "our DFT code", "energy_above_hull_meV_per_atom": 0, "magnetic_order": "none"}, "notes_on_the_results": {"notes": ["Charges from +3 to −1 were calculated, in a supercell of 60 atoms whose images lie 10.2 Å apart. There, at one mean-value k-point, away from Γ, VASP relaxed 15 defect structures with PBEsol, and then, with r²SCAN, the best at each charge that the defect held. A relaxation stops, often at its first step in the second functional, once it is predicted to gain under 4 meV more in the first or 8 meV in the second, and that gain is counted. One that runs out of steps may have up to 50 meV left. The size correction (after Kumagai and Oba) uses a static permittivity of 29.", "Aligned by the mean electrostatic potential, HSE06's valence-band top lies 0.76 eV below r²SCAN's, and its conduction-band bottom 0.37 eV above r²SCAN's, whose gap is 4.00 eV with the supercell's settings. Unless it is said below, a deep level stays put while those edges move, so its depth changes by that edge's shift.", "The formation energies and levels are from single points in our DFT code with r²SCAN, at the same k-point, on the structures that VASP relaxed: the perfect cell's and the defect's at charges of +3, +2, +1, 0 and −1, and also as the trapped hole distorts it. The elements' energies are our DFT code's too, as the chemical potentials are. The structures, the spins, the orbitals that decide which states count and the relaxation that follows a capture are VASP's. So are r²SCAN's own gap and band edges above.", "At a charge of −1, it has 6 O at 2.13 Å, where In had 6 O at 2.16 Å. At a charge of +2, with one unpaired electron and 72% of the atoms' spin on two O, it has 6 O at 1.94 to 2.15 Å, where In had 6 O at 2.16 Å, and lies 0.3 Å off the site, and one O atom has moved 1.4 Å off its site, and two O have formed a bond of 1.40 Å.", "The following capture's numbers are only for information, and aren't settled, since one of its two states is never stable. At a charge of 0 the defect can capture an electron from the conduction-band bottom, which frees 4.36 eV. The atoms then move, by 2.7 amu^½ Å in mass-weighted distance, and give 1.15 eV to phonons, so the emission peaks at 3.21 eV. Of that relaxation, 0.39 eV is the correction for the cell's size, mostly for the ions' polarisation beyond it. The motion and its forces are only those within the cell. By the forces that set off that motion, the phonons' mean energy is 50 meV, and so the Huang–Rhys factor is 23. That makes the band 0.57 eV wide at half its height in the cold, and 0.65 eV at 300 K. The two states' parabolas cross 2.2 eV up, which is the classical barrier to capture without light. Any error in HSE06's gap passes into these energies. This capture is at the level (0/−1), 0.76 eV above the valence-band top and 4.36 eV below the conduction-band bottom. That isn't among the levels above, since the state at a charge of 0 misses being stable by 0.07 eV where it comes nearest. In that state the hole traps itself. 72% of its orbital is on one O, with 7% on another O nearby. The first O's bond to Nb, of 1.99 Å, lengthens by 0.22 Å, its bond to Mg, of 2.13 Å, shortens by 0.02 Å, and its 4 bonds to Ba, of 2.86 to 2.95 Å, lengthen by between 0.03 and 0.06 Å.", "The closed shell at a charge of +1 came out unstable beside a stable open one, from whose structure it wasn't started. So a lower form or spin of it may have been missed, and its energy and levels aren't settled.", "These numbers aren't settled, and are only for information. The charges that came out stable are +2 and −1. With the Fermi level at the valence-band top, the formation energy came out at 0.50 eV at a charge of +1. Counted from the valence-band top, the runs put the level (+2/−1) at 0.83 eV.", "With the Fermi level at the valence-band top, the formation energy is 1.28 eV at a charge of 0. By these runs that charge is never stable.", "O₂ is taken as no richer than at 1000 K and 1 bar, and all else is at 0 K. With the Fermi level less than 0.23 eV above the valence-band top, or less than 3.08 eV below the conduction-band bottom, its energy is below zero, so it would form until it had pushed the Fermi level back."]}, "run_times": {"this_property": ["Our DFT code, r²SCAN single point, 8 runs: from 7 s (10 atoms, 4×4×4 k-mesh) to 43 s (60 atoms, 1 k-point, spin-polarised, charged cell) on 4 vCPUs, summing to 3.1 min.", "Our DFT code, HSE06 single point (10 atoms, 4×4×4 k-mesh): 28 s on 16 vCPUs (AMD EPYC).", "Our DFT code, r²SCAN single point with band energies, 2 runs (10 atoms, 5×5×5 k-mesh): 13 s (bands at 4 k-points) and 13 s (bands at 16 k-points) on 4 vCPUs.", "Our DFT code, r²SCAN DFPT Γ-point phonons, permittivity and Born charges with their ground state (10 atoms, 4×4×4 k-mesh, further k-points of its own for the field's response): 39 s on 4 vCPUs (AMD EPYC).", "pydefect, finite-size charge corrections, 21 runs: 1 to 3 s each on 4 vCPUs (AMD EPYC), summing to 42 s.", "Its runs, timed or not, include those on the perfect crystal, and any on an element, but not those behind its hull of competing phases."]}}